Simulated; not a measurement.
{"formula": "CrO(SeO4)", "space_group": "P-1", "property": "infrared spectrum", "method": {"name": "r²SCAN, from the harmonic vibrations at Γ and the Born charges, with those charges from Berry phases, and with the electronic permittivity in PBEsol+U (U = 2.8 eV on Cr)", "program": "dft", "known_error": "In our tests of r²SCAN on 200 measured infrared and Raman lines of 41 crystals, half of the frequencies were within 1.6% and nine in ten within 7%, soft ones worst, but no intensity was compared with a measurement; none of those tests was on a magnet."}, "notes": ["By symmetry, the optical modes are 18Ag, seen in Raman spectra alone; and 21Au, seen in infrared spectra alone.", "Only a few kinds of bond are examined in naming a mode's motion, so it may also stretch others.", "The lines are at their harmonic, transverse frequencies. Stability away from Γ wasn't calculated. Intensities are areas, averaged over directions and for a mole of the formula as it's written. A relative one has the largest as 100, and is null where symmetry forbids the line. Only the main shares of the kinetic energy are given.", "The remaining notes are on the crystal's structure and ground state.", "r²SCAN can choose the wrong magnetic order, or give one to a crystal that really has none."], "caution": "Some of these results are doubtful; see the notes after them.", "values": {"infrared_active_lines": 21, "strongest_line_cm-1": 647, "its_intensity_km_per_mol": 1874, "total_intensity_km_per_mol": 7272, "highest_polar_longitudinal_frequency_cm-1": 937, "lines": [{"frequency_cm-1": 75, "symmetry": "Ag", "relative_intensity": null, "raman_active": true, "kinetic_energy": "O 71%, Se 29%"}, {"frequency_cm-1": 121, "symmetry": "Ag", "relative_intensity": null, "raman_active": true, "kinetic_energy": "O 67%, Se 33%"}, {"frequency_cm-1": 125, "symmetry": "Au", "relative_intensity": 0, "raman_active": false, "kinetic_energy": "O 87%"}, {"frequency_cm-1": 157, "symmetry": "Ag", "relative_intensity": null, "raman_active": true, "kinetic_energy": "O 86%"}, {"frequency_cm-1": 162, "symmetry": "Au", "relative_intensity": 2, "raman_active": false, "kinetic_energy": "Cr 54%, O 36%"}, {"frequency_cm-1": 198, "symmetry": "Ag", "relative_intensity": null, "raman_active": true, "kinetic_energy": "Se 51%, O 49%"}, {"frequency_cm-1": 210, "symmetry": "Au", "relative_intensity": 3, "raman_active": false, "kinetic_energy": "O 66%, Cr 31%"}, {"frequency_cm-1": 212, "symmetry": "Ag", "relative_intensity": null, "raman_active": true, "kinetic_energy": "O 67%, Se 33%"}, {"frequency_cm-1": 236, "symmetry": "Au", "relative_intensity": 13, "raman_active": false, "kinetic_energy": "Cr 64%, O 35%"}, {"frequency_cm-1": 241, "symmetry": "Au", "relative_intensity": 7, "raman_active": false, "kinetic_energy": "Cr 42%, O 42%, Se 16%"}, {"frequency_cm-1": 247, "symmetry": "Au", "relative_intensity": 1, "raman_active": false, "kinetic_energy": "O 51%, Cr 42%"}, {"frequency_cm-1": 255, "symmetry": "Au", "relative_intensity": 2, "raman_active": false, "kinetic_energy": "O 70%, Se 20%"}, {"frequency_cm-1": 287, "symmetry": "Ag", "relative_intensity": null, "raman_active": true, "kinetic_energy": "O 97%"}, {"frequency_cm-1": 299, "symmetry": "Au", "relative_intensity": 0, "raman_active": false, "kinetic_energy": "O 94%"}, {"frequency_cm-1": 305, "symmetry": "Ag", "relative_intensity": null, "raman_active": true, "kinetic_energy": "O 57%, Se 43%"}, {"frequency_cm-1": 318, "symmetry": "Au", "relative_intensity": 28, "raman_active": false, "kinetic_energy": "O 71%, Se 18%"}, {"frequency_cm-1": 319, "symmetry": "Ag", "relative_intensity": null, "raman_active": true, "kinetic_energy": "O 98%"}, {"frequency_cm-1": 363, "symmetry": "Au", "relative_intensity": 10, "raman_active": false, "kinetic_energy": "O 41%, Cr 40%, Se 19%"}, {"frequency_cm-1": 368, "symmetry": "Au", "relative_intensity": 42, "raman_active": false, "kinetic_energy": "Cr 58%, O 38%"}, {"frequency_cm-1": 373, "symmetry": "Ag", "relative_intensity": null, "raman_active": true, "kinetic_energy": "O 97%"}, {"frequency_cm-1": 383, "symmetry": "Ag", "relative_intensity": null, "raman_active": true, "kinetic_energy": "O 96%"}, {"frequency_cm-1": 389, "symmetry": "Au", "relative_intensity": 12, "raman_active": false, "kinetic_energy": "O 82%", "motion": "stretches Cr–O"}, {"frequency_cm-1": 428, "symmetry": "Au", "relative_intensity": 2, "raman_active": false, "kinetic_energy": "Cr 53%, O 46%", "motion": "stretches Cr–O"}, {"frequency_cm-1": 455, "symmetry": "Ag", "relative_intensity": null, "raman_active": true, "kinetic_energy": "O 98%"}, {"frequency_cm-1": 467, "symmetry": "Au", "relative_intensity": 9, "raman_active": false, "kinetic_energy": "O 85%"}, {"frequency_cm-1": 475, "symmetry": "Ag", "relative_intensity": null, "raman_active": true, "kinetic_energy": "O 84%, Se 16%"}, {"frequency_cm-1": 488, "symmetry": "Au", "relative_intensity": 0, "raman_active": false, "kinetic_energy": "O 72%, Cr 17%", "motion": "stretches Cr–O"}, {"frequency_cm-1": 494, "symmetry": "Ag", "relative_intensity": null, "raman_active": true, "kinetic_energy": "O 87%"}, {"frequency_cm-1": 516, "symmetry": "Au", "relative_intensity": 0, "raman_active": false, "kinetic_energy": "O 77%"}, {"frequency_cm-1": 560, "symmetry": "Ag", "relative_intensity": null, "raman_active": true, "kinetic_energy": "O 99%", "motion": "stretches Cr–O"}, {"frequency_cm-1": 647, "symmetry": "Au", "relative_intensity": 100, "raman_active": false, "kinetic_energy": "O 55%, Cr 45%", "motion": "stretches Cr–O"}, {"frequency_cm-1": 783, "symmetry": "Au", "relative_intensity": 37, "raman_active": false, "kinetic_energy": "O 82%, Se 17%", "motion": "stretches Se–O"}, {"frequency_cm-1": 805, "symmetry": "Au", "relative_intensity": 44, "raman_active": false, "kinetic_energy": "O 83%, Se 17%", "motion": "stretches Se–O"}, {"frequency_cm-1": 819, "symmetry": "Ag", "relative_intensity": null, "raman_active": true, "kinetic_energy": "O 87%", "motion": "stretches Se–O"}, {"frequency_cm-1": 822, "symmetry": "Au", "relative_intensity": 67, "raman_active": false, "kinetic_energy": "O 80%, Se 19%", "motion": "stretches Se–O"}, {"frequency_cm-1": 836, "symmetry": "Ag", "relative_intensity": null, "raman_active": true, "kinetic_energy": "O 84%, Se 16%", "motion": "stretches Se–O"}, {"frequency_cm-1": 878, "symmetry": "Ag", "relative_intensity": null, "raman_active": true, "kinetic_energy": "O 82%, Se 18%", "motion": "stretches Se–O"}, {"frequency_cm-1": 893, "symmetry": "Au", "relative_intensity": 6, "raman_active": false, "kinetic_energy": "O 94%", "motion": "stretches Se–O and Cr–O"}, {"frequency_cm-1": 913, "symmetry": "Ag", "relative_intensity": null, "raman_active": true, "kinetic_energy": "O 95%", "motion": "stretches Se–O and Cr–O"}]}, "structure": {"cell": {"a": 5.242, "b": 5.265, "c": 7.008, "alpha": 109.67, "beta": 109.46, "gamma": 91.14}, "sites": [["Cr", "1a", 0, 0, 0], ["Cr", "1b", 0, 0, 0.5], ["Se", "2i", 0.3788, 0.6244, 0.2512], ["O", "2i", 0.0442, 0.9585, 0.7419], ["O", "2i", 0.2507, 0.7336, 0.0482], ["O", "2i", 0.2748, 0.7575, 0.4583], ["O", "2i", 0.2855, 0.3237, 0.6558], ["O", "2i", 0.3174, 0.2908, 0.1579]], "relaxed_in": "r²SCAN", "starting_structure": "a calculated one from the Alexandria database"}, "ground_state": {"method": "r²SCAN", "program": "dft", "energy_above_hull_meV_per_atom": 55, "magnetic_order": "antiferromagnetic", "kind_of_order_is_decided_in_this_method": false}, "notes_on_the_results": {"notes": ["HSE06 gave no electronic permittivity. The electrons, or their response, did not reach self-consistency. So PBEsol stood in for HSE06, with a U of 2.8 eV on Cr. In our tests PBEsol+U's value was 8 to 34% above HSE06's in seven magnets, and 81% in one with a narrow gap, so it doesn't compare well with another crystal's in HSE06.", "The Born charges, as means over directions and each element's atoms, are 4.19 for Cr, 4.44 for Se and −1.73 for O. A line's dipole needn't follow from the mean Born charges, since their principal values run from −2.34 to 8.94 for Cr and from −4.13 to 0.01 for O.", "The remaining notes are on the crystal's structure and ground state.", "The magnetic order is undecided, since the lowest states are too close to rank with confidence.", "Without a U, the gap in r²SCAN of a compound with moments on an open d shell can be several times too narrow."]}, "run_times": {"this_property": ["r²SCAN finite-difference Γ-point phonons with their ground state (28 atoms, 120 k-points, spin-polarised): 34 min on 16 vCPUs (AMD EPYC).", "r²SCAN single point with Berry-phase polarisation, 43 runs (28 atoms, 150 k-points, spin-polarised): 40 s to 2.8 min each on 16 vCPUs, summing to 74 min.", "HSE06 single point (28 atoms, 3×3×3 k-mesh, spin-polarised): 49 s on 16 vCPUs (AMD EPYC).", "HSE06 DFPT permittivity and Born charges with their ground state, stopped by an error, 2 runs (28 atoms, 3×3×3 k-mesh, spin-polarised): 8.3 to 8.7 min each on 32 vCPUs (Intel Xeon).", "PBEsol+U single point, 9 runs (28 atoms, spin-polarised): from 13 s (36 k-points) to 17 s (120 k-points) on 16 vCPUs (AMD EPYC), summing to 2.2 min.", "PBEsol+U search for the lowest filling of the orbitals (28 atoms, 8 k-points, spin-polarised, light settings): 21 s on 4 vCPUs (AMD EPYC).", "PBEsol+U single point with band energies, 3 runs (28 atoms, 120 k-points, spin-polarised): from 27 s (bands at 198 k-points) to 44 s (bands at 31 k-points) on 16 vCPUs, summing to 1.9 min.", "PBEsol+U DFPT permittivity and Born charges with their ground state (28 atoms, 120 k-points, 390-point k-mesh for the density and further k-points of its own for the field's response, spin-polarised): 8.3 min on 32 vCPUs (Intel Xeon).", "Together these used 43 vCPU-hours."]}}